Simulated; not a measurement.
{"formula": "Na3In3RuO8", "space_group": "R-3m", "property": "electric field gradients and quadrupole couplings", "method": {"name": "r²SCAN", "program": "dft", "known_error": "In our tests on 74 crystals, none a known magnet or with a U, 83 quadrupole couplings lay typically 10% from the measured ones, but small ones can be far off, and in four salts with nearly degenerate d orbitals Fe's Mössbauer splittings were mostly 1.6 to 3 times too large."}, "notes": ["The gradients are for atoms at rest. Vzz is the tensor's principal value of largest size. A coupling is the size of eQVzz/h, for the isotope's tabulated quadrupole moment Q (Stone, IAEA, INDC(NDS)-0833, 2021). A site's number counts its element's sites in the structure's order.", "Spin–orbit coupling is left out, which can move the gradients at and beside In. In our tests it moved some heavy elements' by next to nothing, and Bi's in Bi₂Se₃ by over half.", "The remaining notes are on the crystal's structure and ground state.", "r²SCAN can choose the wrong magnetic order, or give one to a crystal that really has none."], "caution": "The crystal's structure or ground state is in some doubt; see the notes after the results.", "values": {"sites": {"Na": {"Vzz_1e21_V_per_m2": -0.69, "asymmetry": 0.13, "isotope": "23Na", "quadrupole_coupling_size_MHz": 1.74, "highest_NQR_line_MHz": 0.872}, "In": {"Vzz_1e21_V_per_m2": 9.46, "asymmetry": 0.19, "isotope": "115In", "quadrupole_coupling_size_MHz": 177, "highest_NQR_line_MHz": 29.3}, "Ru": {"Vzz_1e21_V_per_m2": 18.3, "asymmetry": 0.23, "isotope": "101Ru", "quadrupole_coupling_size_MHz": 204, "highest_NQR_line_MHz": 60.5}, "O1": {"Vzz_1e21_V_per_m2": -2.01, "asymmetry": 0.79, "isotope": "17O", "quadrupole_coupling_size_MHz": 1.24, "highest_NQR_line_MHz": 0.34}, "O2": {"Vzz_1e21_V_per_m2": 4.6, "asymmetry": 0.76, "isotope": "17O", "quadrupole_coupling_size_MHz": 2.85, "highest_NQR_line_MHz": 0.784}}}, "structure": {"cell": {"a": 6.415, "c": 16.302}, "sites": [["Na", "9d", 0.5, 0, 0.5], ["In", "9e", 0.5, 0, 0], ["Ru", "3a", 0, 0, 0], ["O", "6c", 0, 0, 0.2628], ["O", "18h", 0.1542, 0.8458, 0.0664]], "relaxed_in": "r²SCAN", "starting_structure": "a calculated one from the Alexandria database"}, "ground_state": {"method": "r²SCAN", "program": "dft", "energy_above_hull_meV_per_atom": 34, "magnetic_order": "antiferromagnetic"}, "notes_on_the_results": {"notes": ["By Löwdin's projections, In's p orbital along the axis of Vzz holds 0.38 electrons, and the two across it 0.41 each on average. These counts move charge from anions to cations, so they compare only between sites with like neighbours, and to about 0.03 electron. In our tests an imbalance of under 0.2 electron followed the gradient poorly.", "The gradients are those of the magnetic state, whose order, uneven filling of the orbitals or slight distortion can give a site a gradient or an asymmetry that the structure's symmetry forbids. Where it makes a site's atoms differ, the largest is given. Vzz runs from +7.52 to +9.46 at In, from −0.69 to −0.63 at Na and from +3.66 to +4.60 at O2. An NQR line leaves out the hyperfine field of that order, which would split it.", "The remaining notes are on the crystal's structure and ground state.", "In its magnetic order, a distortion strains the crystal by up to 0.6% and shifts atoms by up to 0.05 Å, which is averaged out in the structure that is given.", "Without a U, the gap in r²SCAN of a compound with moments on an open d shell can be several times too narrow.", "The ground state leaves out spin–orbit coupling, which is strong on Ru, and can change or remove the moments, and with them the order and any gap."]}, "run_times": {"this_property": ["r²SCAN single point with electric field gradients (30 atoms, 96 k-points, spin-polarised): 34 s on 16 vCPUs (Intel Xeon).", "r²SCAN single point (30 atoms, 96 k-points, spin-polarised): 60 s on 16 vCPUs (Intel Xeon).", "Together these used 25 vCPU-minutes."]}}